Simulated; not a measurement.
{"material": "amorphous Si₅₆Al₄₄ oxide", "family": "silicate glasses and oxynitrides", "design": {"base": "Si", "second": "Al", "second_percent": 44, "third": null, "third_percent": 0, "fourth": null, "fourth_percent": 0, "nitrogen": 0}, "nominal_atomic_percent": {"Al": 15.83, "O": 64.03, "Si": 20.14}, "method": "One cell of this glass, which learned potentials quenched from the melt and DFT then relaxed. One cell's values scatter about the glass's. Springs kept the hot anions from pairing. So fast a quench leaves more disorder than a real glass has, and the composition may really crystallise or unmix. VASP then calculated the cells in r²SCAN+rVV10 at one k-point, without spin. A cell counts as relaxed if no force is over 0.15 eV/Å. A learned potential proposes how the ions follow a strain or a field, and directions in which it slides are pinned. That can leave one cell's modulus a fifth too high. The moduli are Voigt's averages, an upper bound. Neighbours are counted within 1.32 times the cation's usual distance to its three nearest anions, and their means are over the cations. The mean bond length averages each kind of bond's median. The formation energy is from the elements' crystals and molecules, whose runs had their own cutoff and k-meshes, with no correction. The electrons' responses are plain r²SCAN's. The spectrum is of independent electrons on a finer mesh, with the empty bands raised by HSE06's shift. Tauc's line is fitted where α is 30,000 to 200,000 per cm, and no gap is given where it ends well below the cells' lowest transitions. The index is at 633 nm, from ε∞ in a finite field, with that spectrum's dispersion.", "check_against_measurements": {"summary": "Against measurements on dense films and bulk glasses of oxides and oxynitrides, this method's mean error, and its root-mean-square error in a change, were: density 1% low and 5% (45 cases); Young's modulus 18% low and 21% (29 cases); index 1% high and 3% (34 cases); dielectric constant κ 3% low and 37% (76 cases); Tauc gap 13% low and 23% (31 cases, and 1 with no value). Over amorphous materials of all sorts, they were 1% high and 2% for 50 bond lengths, and 1% high and 13% for 53 coordination numbers. No formation energy or thermal conductivity was compared.", "properties": {"density": {"bar": "met", "least_change_taken_as_resolved": "12%"}, "Young's modulus": {"bar": "missed, with an error in a change of 21% (23% among films), against a bar of 11% and 64% for predicting no change", "least_change_taken_as_resolved": "26%"}, "refractive index": {"bar": "missed, with an error in a change of 4.1% among films, against a bar of 3.5% and 19% for predicting no change", "least_change_taken_as_resolved": "7%"}, "dielectric constant κ": {"bar": "missed, with an error in a change of 37% (45% among films), against a bar of 15% and 90% for predicting no change", "least_change_taken_as_resolved": "57%"}, "Tauc gap": {"bar": "missed, with an error in a change of 23%, against a bar of 9% and 39% for predicting no change", "least_change_taken_as_resolved": "26%"}, "mean bond length": {"bar": "missed, with an error in a change of 2.7% among films, against a bar of 2% and 22% for predicting no change", "least_change_taken_as_resolved": "4%"}, "mean coordination number": {"bar": "missed, with an error in a change of 13% (15% among films), against a bar of 10% and 69% for predicting no change", "least_change_taken_as_resolved": "17%"}}}, "atoms_in_the_cell": {"Al": 16, "O": 64, "Si": 20}, "density_g_per_cm3": 2.651, "youngs_modulus_gpa": 96.836, "mean_coordination": 4.167, "mean_bond_length_angstrom": 1.709, "formation_energy_ev_per_atom": -3.047, "static_dielectric_constant": 5.781, "refractive_index": 1.562, "tauc_gap_ev": 6.278, "bulk_modulus_gpa": 53.855, "shear_modulus_gpa": 40.338, "electronic_dielectric_constant": 2.411, "hse06_gap_between_levels_at_gamma_ev": 5.904, "failures": [], "structure_from_the_learned_potential": {"cubic_cell_side_angstrom": 10.841, "positions_angstrom": {"Al": [[6.837, 8.567, 0.253], [8.893, 10.4, 0.656], [0.273, 3.336, 4.831], [1.297, 4.442, 8.377], [10.403, 9.762, 7.091], [10.71, 5.661, 5.995], [5.387, 6.252, 7.07], [3.335, 10.56, 10.704], [8.261, 0.683, 8.445], [1.224, 1.619, 7.464], [0.218, 0.197, 9.905], [1.12, 9.056, 0.528], [3.132, 4.698, 5.857], [7.684, 5.88, 8.674], [0.517, 7.309, 8.772], [8.703, 3.615, 3.52]], "O": [[4.959, 10.284, 7.686], [8.665, 10.36, 7.088], [6.021, 7.475, 1.304], [4.321, 9.241, 10.065], [9.859, 3.994, 5.96], [1.779, 10.016, 9.972], [2.496, 9.806, 4.03], [9.887, 2.267, 3.942], [3.853, 0.751, 5.653], [6.964, 2.052, 0.503], [1.487, 5.61, 2.519], [1.348, 4.739, 5.396], [8.831, 0.003, 4.521], [7.277, 3.836, 4.454], [2.267, 7.38, 8.763], [7.187, 6.71, 7.054], [8.662, 2.061, 7.48], [2.495, 10.442, 1.45], [5.803, 5.551, 8.7], [7.544, 8.764, 5.443], [6.668, 0.732, 9.11], [6.514, 0.408, 5.853], [0.392, 0.173, 3.16], [6.969, 4.409, 10.453], [0.226, 3.076, 7.874], [7.219, 6.455, 4.456], [9.875, 6.158, 1.465], [1.381, 8.14, 1.939], [1.421, 1.987, 5.652], [0.701, 1.798, 10.423], [9.211, 0.226, 9.814], [5.563, 5.267, 2.906], [0.161, 7.606, 10.502], [2.647, 1.449, 3.354], [9.525, 6.868, 5.691], [10.204, 4.681, 3.666], [8.61, 8.493, 0.722], [10.319, 8.385, 8.032], [3.693, 6.97, 2.493], [0.305, 9.492, 5.544], [2.706, 1.637, 8.398], [4.656, 5.456, 0.428], [0.497, 5.842, 7.671], [0.31, 0.264, 7.98], [4.716, 7.845, 7.788], [4.628, 0.879, 0.004], [9.306, 3.197, 10.437], [0.188, 3.64, 1.501], [2.92, 4.004, 7.612], [5.285, 5.175, 5.638], [0.918, 4.423, 10.037], [6.658, 8.548, 9.322], [10.642, 10.137, 0.614], [4.487, 3.454, 9.604], [8.704, 4.639, 8.094], [3.572, 3.32, 4.917], [1.741, 7.393, 4.409], [8.891, 0.67, 2.023], [3.468, 6.273, 6.625], [2.586, 8.775, 6.472], [5.056, 2.176, 7.373], [8.239, 3.838, 1.901], [8.624, 6.569, 9.933], [6.949, 10.328, 0.562]], "Si": [[3.094, 7.626, 7.447], [0.089, 3.22, 10.773], [3.854, 2.751, 8.295], [6.31, 5.106, 4.339], [7.919, 3.337, 0.44], [1.985, 0.022, 2.912], [5.13, 0.686, 6.673], [9.729, 0.704, 3.359], [2.114, 7.068, 2.823], [9.517, 7.19, 0.255], [5.016, 6.331, 1.79], [6.218, 0.798, 10.662], [9.439, 3.413, 7.449], [2.963, 1.86, 4.875], [7.845, 10.333, 5.665], [0.005, 5.085, 2.195], [7.969, 7.212, 5.658], [5.412, 4.688, 10.08], [5.251, 9.108, 8.78], [1.71, 8.891, 5.097]]}}, "structure_relaxed_by_dft": {"cubic_cell_side_angstrom": 10.811, "positions_angstrom": {"Al": [[6.816, 8.541, 0.257], [8.869, 10.37, 0.652], [0.289, 3.323, 4.818], [1.298, 4.435, 8.348], [10.362, 9.732, 7.08], [10.692, 5.648, 5.956], [5.365, 6.239, 7.046], [3.323, 10.528, 10.663], [8.236, 0.676, 8.417], [1.221, 1.616, 7.444], [0.22, 0.191, 9.873], [1.121, 9.017, 0.521], [3.144, 4.697, 5.829], [7.659, 5.885, 8.638], [0.509, 7.272, 8.759], [8.682, 3.606, 3.535]], "O": [[4.941, 10.256, 7.661], [8.629, 10.317, 7.07], [6.017, 7.446, 1.313], [4.329, 9.209, 10.054], [9.833, 3.983, 5.936], [1.778, 9.979, 9.93], [2.496, 9.781, 4.027], [9.873, 2.261, 3.932], [3.838, 0.746, 5.63], [6.945, 2.053, 0.501], [1.494, 5.588, 2.504], [1.359, 4.722, 5.376], [8.816, 0.0, 4.51], [7.243, 3.79, 4.459], [2.258, 7.356, 8.763], [7.164, 6.692, 7.019], [8.634, 2.05, 7.452], [2.503, 10.405, 1.441], [5.787, 5.542, 8.675], [7.509, 8.733, 5.397], [6.642, 0.733, 9.071], [6.491, 0.408, 5.82], [0.39, 0.156, 3.147], [6.94, 4.416, 10.454], [0.226, 3.07, 7.854], [7.203, 6.409, 4.422], [9.839, 6.141, 1.48], [1.389, 8.126, 1.945], [1.418, 1.983, 5.636], [0.709, 1.791, 10.388], [9.184, 0.223, 9.788], [5.544, 5.22, 2.882], [0.165, 7.576, 10.487], [2.629, 1.454, 3.331], [9.507, 6.854, 5.653], [10.179, 4.674, 3.668], [8.586, 8.477, 0.735], [10.289, 8.37, 8.042], [3.697, 6.957, 2.526], [0.289, 9.468, 5.533], [2.707, 1.621, 8.364], [4.613, 5.465, 0.419], [0.492, 5.83, 7.639], [0.299, 0.265, 7.956], [4.706, 7.825, 7.777], [4.601, 0.892, 10.791], [9.284, 3.204, 10.413], [0.198, 3.618, 1.508], [2.915, 3.996, 7.587], [5.246, 5.163, 5.613], [0.922, 4.425, 10.01], [6.662, 8.518, 9.291], [10.619, 10.105, 0.614], [4.479, 3.443, 9.583], [8.666, 4.633, 8.069], [3.577, 3.314, 4.892], [1.722, 7.369, 4.415], [8.859, 0.678, 2.011], [3.452, 6.265, 6.613], [2.576, 8.764, 6.47], [5.053, 2.183, 7.341], [8.223, 3.837, 1.918], [8.598, 6.544, 9.915], [6.921, 10.301, 0.553]], "Si": [[3.084, 7.611, 7.445], [0.099, 3.214, 10.745], [3.849, 2.745, 8.272], [6.281, 5.065, 4.321], [7.898, 3.341, 0.454], [1.983, 0.017, 2.897], [5.115, 0.689, 6.648], [9.703, 0.703, 3.345], [2.112, 7.046, 2.831], [9.486, 7.168, 0.267], [4.998, 6.307, 1.792], [6.194, 0.805, 10.627], [9.406, 3.409, 7.425], [2.958, 1.86, 4.852], [7.816, 10.296, 5.64], [0.006, 5.067, 2.198], [7.947, 7.186, 5.619], [5.39, 4.688, 10.057], [5.25, 9.084, 8.756], [1.7, 8.871, 5.093]]}}, "run_times": ["melt and quench on the learned potential PET-MAD-S 1.6 (with VASP's single points, to correct its pressure), 6 runs (100 to 103 atoms): 3,738 to 7,213 s each on 4 vCPUs (AMD EPYC, Intel Xeon).", "r²SCAN+rVV10 relaxation in VASP, 6 runs (100 to 103 atoms): 244 to 468 s each on 16 vCPUs (AMD EPYC).", "r²SCAN response to a field in VASP, 4 runs (100 to 103 atoms): 892 to 1,540 s each on 16 vCPUs (AMD EPYC).", "r²SCAN response to a field in VASP (again, by damped steps, as the Born charges had missed their sum rule), 4 runs (100 to 103 atoms): 1,380 to 2,627 s each on 16 vCPUs (AMD EPYC, Intel Xeon).", "r²SCAN+rVV10 force constants in VASP, 4 runs (100 to 103 atoms): 452 to 737 s each on 16 vCPUs (AMD EPYC).", "r²SCAN+rVV10 elastic constants in VASP, 6 runs (100 to 103 atoms): 549 to 1,084 s each on 16 vCPUs (AMD EPYC, Intel Xeon).", "HSE06 levels in VASP, 4 runs (100 to 103 atoms): 92 to 136 s each on 16 vCPUs (AMD EPYC, Intel Xeon).", "r²SCAN optical spectrum in VASP, 4 runs (100 to 103 atoms): 300 to 641 s each on 16 vCPUs (Intel Xeon)."]}